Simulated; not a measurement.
{"formula": "Rb4CuHg3F12", "space_group": "I4/mmm", "property": "magnetic ground state among collinear orders", "method": {"name": "r²SCAN", "program": "dft", "known_error": "On insulators without a U in our tests, it told rightly whether a magnet has a net moment or is an antiferromagnet in 124 of 135, missed measured ordered moments by 0.4 μB on average, and gave an order to 9 of 22 that really have none. Its competing phases and elements may have used any of our builds. Put on one zero, their energies agreed within 0.13 meV per atom in nine of ten, but about one magnetic run in fifty ended in another state."}, "notes": ["The moments are spins alone, and a site's is that within a sphere whose radius is about 0.4 of its atom's shortest bond.", "A label such as F3 counts that element's sites, in the structure's order.", "The values with spin–orbit coupling rest on a further run, with no atom moved and the spins started along c. All the others leave it out."], "caution": "Some of these results are doubtful; see the notes after them.", "structure": {"cell": {"a": 8.842, "c": 9.049}, "sites": [["Rb", "8f", 0.25, 0.25, 0.25], ["Cu", "2a", 0, 0, 0], ["Hg", "2b", 0, 0, 0.5], ["Hg", "4c", 0, 0.5, 0], ["F", "4d", 0, 0.5, 0.25], ["F", "4e", 0, 0, 0.2593], ["F", "8i", 0.2186, 0, 0], ["F", "8j", 0.2412, 0.5, 0]], "relaxed_in": "r²SCAN", "starting_structure": "a calculated one from the Alexandria database"}, "values": {"magnetic_order": "antiferromagnetic", "kind_of_order_is_decided_in_this_method": false, "net_moment_μB_per_formula_unit": 0.0, "site_moments_μB": {"Cu": [0.76, -0.76], "F3": [0.05, -0.05]}, "with_spin_orbit": {"sizes_of_spin_moments_μB": {"Cu": 0.76}}, "without_it_on_the_same_k_points": {"sizes_of_spin_moments_μB": {"Cu": 0.76}}, "list_of_orders_from_another_structure_or_filling": [{"order": "the ground state's order (spins opposed in half of the Cu–Cu pairs at 7.67 Å)", "energy_meV_per_magnetic_atom": -67}, {"order": "parallel spins", "energy_meV_per_magnetic_atom": 0}, {"order": "spins opposed in all of the Cu–Cu pairs at 7.67 Å", "energy_meV_per_magnetic_atom": 12.2}, {"order": "no moments", "energy_meV_per_magnetic_atom": 344}]}, "ground_state": {"method": "r²SCAN", "program": "dft", "energy_above_hull_meV_per_atom": 18}, "notes_on_the_results": {"notes": ["By their coarse meshes of k-points, the list's energies can be several meV off.", "The crystal's relaxation began in space group Im-3m with 20 atoms in the primitive cell, and didn't keep that symmetry.", "The magnetic order is undecided, since the lowest states are too close to rank with confidence. One of them has a net moment of 1.0 μB per formula unit, and the values are for another. Spins are opposed in half of the Cu–Cu pairs at 7.72 Å and in all at 8.84 Å. The spins form alternating (1 −1 0) layers, 6.3 Å apart. In the usual cubic axes of the undistorted crystal, they are (110) layers. With its spins parallel, the net moment is 1.00 μB per formula unit, which counts the spin outside the spheres too.", "This is the lowest state found from eight collinear starts. The list's distances and energies, per Cu, are from rougher runs with fewer k-points, on the structure to which parallel spins first relaxed. With the two compared states relaxed and with the full k-points, this state lies 0.4 meV per Cu below parallel spins. In the list, the states at 0, +12.2 and +344 are metals.", "Parallel spins gain 371 meV per Cu on leaving the crystal's symmetry, under which the electrons share a degenerate level's orbitals equally. That comes from filling some of those orbitals rather than others, together with the distortion, and mostly from the filling if the atoms hardly move. The comparison of the orders allows for it.", "The list is from before parallel spins gained 371 meV per Cu, so its differences hold much of that gain, and aren't couplings of the spins.", "Without a U, the gap in r²SCAN of a compound with moments on an open d shell can be several times too narrow."]}}